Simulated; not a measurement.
{"step": "ZrBr4* + SiCl3* → ZrBr3* + SiBrCl3*", "face": "ZrSi₂(021)", "about": "Part of a network of reactions for the thermal atomic layer deposition of ZrSi2 on itself. The slab was cut from the crystal at rev-vdW-DF2's lattice (a = 3.698, b = 14.789, c = 3.674 Å), and is 8.9 Å thick, with its lowest 56% of atoms held and Si outermost. In rev-vdW-DF2 it had the lowest surface energy, by only 2.8%, of 36 endings of 9 low-index faces that aren't polar, each in its smallest cell, at chemical potentials midway between those of the film's equilibria with its two neighbouring solids. In rev-vdW-DF2's tests of this slab with Cl, CO and an adatom, a finer k-mesh than the energies' moved an energy of adsorption by up to 0.02 eV (1.3%), a wider cell (where the site was the same) by 0.03 eV (2.3%), and more held layers by 0.10 eV (7.1%), where the percentages are of those energies' mean size. By rev-vdW-DF2's static energies this ending would take up more Si even at the film's Si-poor limit, so a lone fragment here binds to a face that would probably be partly covered.", "method": "Plane-wave PAW DFT in our DFT code. rev-vdW-DF2 made the structures and vibrations, from starts that learned potentials proposed, and r²SCAN+rVV10, optB88-vdW and RPBE are single points on those structures. optB88-vdW is close kin to rev-vdW-DF2, so their agreement shows little, and RPBE has no dispersion, so it binds large fragments too weakly. A star marks what is adsorbed. Each fragment is alone in its cell on a clean face, where a film that grows is crowded and rough. Energies are electronic, with no zero-point energy unless they say so. The slab is Zr18Si36, with its lowest 30 atoms held, in a cell of 0.92 nm² by 27.5 Å, with a dipole correction. Its k-mesh is 2×2 shifted for structures and 3×3 for energies, which are extrapolated from a Gaussian smearing of 0.2 eV. Each energy had a search for lower electronic states. rev-vdW-DF2's also tested for a magnet, and the other methods have spin only where it found one. Wavenumbers are with the slab held still, so by the reduced mass the stretch of a bond to one of its atoms is too low, by up to about half where that atom is much the lighter. Reactants and products are each at their lowest found, and apart, from runs that aren't among those timed here. For a metal complex that any cycle doses, a whole silane, H2, O2, O3 and N2O, that is only among the forms in which it lands from the gas. Atoms count as bonded within 1.22 times the sum of their covalent radii plus 0.1 Å, and hollows of different stacking aren't told apart.", "search": "The learned potential PET-MAD began 36 scans and 80 guesses with the bonds half made, and refined the lowest, which it also tried at 24 other places. Another learned potential climbed from 32 copies of the lowest tops. DFT tried 2 of the lowest paths, and a lower one may exist. Moves between sites and conformers are taken to be faster than the step. One calculator jumped between all these structures, which is the likely cause of any warning on its trajectory's energy.", "known_errors": ["Against 15 barriers of small molecules on Ru, Rh, Ir and NiAl, derived from measurements (three are those of functionals that match molecular beams, one of them RPBE), the mean absolute error was 0.41 eV (46% of the mean size) in rev-vdW-DF2, 0.50 (55%) in r²SCAN+rVV10, 0.35 (39%) in optB88-vdW and 0.16 (18%) in RPBE. On average rev-vdW-DF2 put the 7 from the gas 0.56 eV (77%) too low, the 5 splittings on the surface 0.29 eV (31%) too low and the 3 recombinations 0.28 eV (22%) too high. In rev-vdW-DF2, 29 differences between them of over 0.2 eV (0.87 on average) were 58% off, and 86% had the right sign. So rev-vdW-DF2 missed our pass mark (0.2 eV and 25%, with differences under 50% off and 85% right in sign). RPBE met it. Trends between faces are barely tested. No measured case had a halogen, a precursor or a large ligand, or was on Mo or a silicide.", "In all 26 whole reactions that were checked against tabulated enthalpies (of metal halides, carbonyls and RuO₄), all four methods put the way from the gaseous precursor to the film too far uphill, by a mean 1.6 to 1.9 eV a molecule (47% to 57% of the mean size). Their spread doesn't show this error, and how it's shared among the steps is unknown.", "A random 162 steps were searched again on PET-MAD alone, about three times as hard and from another seed. In rev-vdW-DF2 its top was over 0.1 eV lower (about 14% of a typical barrier) in 24, and that much higher in 11. Only 10 of the lower ones were converged saddles that lead to the products, and those were at most 0.5 eV lower.", "As a test of the program alone, VASP made r²SCAN+rVV10 single points on the same structures for 1099 steps of smaller fragments without spin. Its barriers differed from our DFT code's by a mean 0.004 eV (0.6% of their mean size), and by at most 0.03."], "outcome": "On the lowest proposed path DFT couldn't converge this step's saddle, so the barrier is only an estimate, which may be too high or too low. The top is no stationary point: DFT relaxed it with its reacting coordinates held where PET-MAD's path was highest, and with springs on any other bond within the adsorbate that was about to part. ", "reaction_energy_eV": {"rev-vdW-DF2": 0.95, "r²SCAN+rVV10": 0.96, "optB88-vdW": 0.96, "RPBE": 0.5, "range": "0.46 eV, 55% of their mean size (0.01 eV without RPBE)", "signs": "agree"}, "in_rev-vdW-DF2": {"apart": {"ZrBr4*": "Zr to 2 Si and 3 Zr; Br to 1 Zr (×3)", "SiCl3*": "Si to 1 Si; Cl to 1 Zr", "ZrBr3*": "Zr to 3 Si and 3 Zr; Br to 1 Zr (×3)", "SiBrCl3*": "no bond to the slab"}, "at_the_top": {"bonds_to_the_slab_Å": {"Zr1–Si(s)": [2.68, 2.76], "Zr1–Zr(s)": [3.45, 3.56], "Br2–Zr(s)": [2.97], "Br4–Zr(s)": [2.91], "Cl6–Zr(s)": [2.88], "Si7–Si(s)": [2.36], "Cl9–Zr(s)": [2.58]}, "own_bonds_Å": {"Zr1–Br2": 2.69, "Zr1–Br3": 2.53, "Zr1–Br4": 2.62, "Zr1–Br5": 2.82, "Br5–Si7": 2.59, "Cl6–Si7": 2.13, "Si7–Cl8": 2.06, "Si7–Cl9": 2.61}, "bader_charge_e": -0.81, "bader_charges_e": {"Zr1": 1.81, "Br2": -0.53, "Br3": -0.53, "Br4": -0.57, "Br5": -0.52, "Cl6": -0.73, "Si7": 1.59, "Cl8": -0.69, "Cl9": -0.64}, "work_function_eV": {"clean": 4.95, "with_it": 5.45}, "d_band_centre_of_the_bonded_atoms_when_clean_eV": 1.3, "largest_move_of_a_slab_atom_Å": 0.25, "wavenumbers_cm-1": "110i 21 29 38 44 47 65 70 74 81 86 94 105 111 119 130 132 151 158 168 183 210 225 249 261 432 544"}}, "notes": ["SiBrCl3* is taken as it lands from the gas, with no full bond from its Si to the slab. A form with one may be much lower, and may be the one in which it lands on another face.", "Past the top further bonds part, to give ZrBr3* + SiBrCl2* + Cl*, so the path doesn't end at the equation's products, and any backward rate follows only from detailed balance."], "run_times": ["a search for a fragment's poses with the learned potential PET-MAD (59 atoms): 761 s on 16 vCPUs (Intel Xeon).", "a search for a step's saddles with the learned potential PET-MAD (63 atoms): 2,415 s on 16 vCPUs (AMD EPYC).", "rev-vdW-DF2 search for a saddle and its ends in our DFT code, with the learned potential PET-MAD choosing the steps (63 atoms): 1,189 s on 16 vCPUs (Intel Xeon).", "rev-vdW-DF2 relaxation of a slab in our DFT code (54 atoms): 18 s on 16 vCPUs (AMD EPYC).", "rev-vdW-DF2 single point on a slab in our DFT code, with a search for lower electronic states, 3 runs (54 to 63 atoms): 10 to 593 s each on 16 vCPUs (AMD EPYC, Intel Xeon).", "r²SCAN+rVV10 single point on a slab in our DFT code, with a search for lower electronic states, 2 runs (54 to 63 atoms): 143 to 227 s each on 16 vCPUs (Intel Xeon).", "optB88-vdW single point on a slab in our DFT code, with a search for lower electronic states, 2 runs (54 to 63 atoms): 33 to 75 s each on 16 vCPUs (AMD EPYC, Intel Xeon).", "RPBE single point on a slab in our DFT code, with a search for lower electronic states, 2 runs (54 to 63 atoms): 29 to 42 s each on 16 vCPUs (Intel Xeon).", "searches for saddles and their ends with a learned potential, and not DFT (63 atoms): 12 s on one shared H100.", "rev-vdW-DF2 force constants of an adsorbate by finite differences in our DFT code, 2 runs (63 atoms): 285 to 311 s each on 16 vCPUs (Intel Xeon)."]}